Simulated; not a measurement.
{"formula": "LuPtBi", "space_group": "F-43m", "property": "relaxed structure and ground state", "method": {"name": "HSEsol", "program": "dft", "in_general": "The crystal is relaxed with density functional theory in a plane-wave PAW code, using HSEsol, a hybrid of PBEsol with a quarter of exact exchange at short range, with spin. DFT starts from a learned potential's guess (PET-MAD or PET-OMat) where that lies near the starting structure, and from the starting structure too where the guess goes far. A few collinear magnetic orders are tried wherever a moment survives, and the relaxation keeps the starting symmetry unless such an order lowers it. All this is at 0 K, for perfectly ordered crystals, without zero-point energy, spin–orbit coupling, a Hubbard U or long-range dispersion forces. Here r²SCAN relaxes each crystal first and searches its magnetic orders. HSEsol then relaxes it again on a coarser k-mesh, and its energy is corrected to the usual mesh by the change that r²SCAN shows between the two. In HSE06, where we tested it, that leaves an error of about 2 meV per atom in an insulator, and up to 20 in a metal. Where both functionals give a crystal no moments and a gap of over 0.15 eV, and r²SCAN shows that the coarser mesh displaces its structure, that is corrected in the same way.", "caveats": ["HSEsol keeps HSE06's screening length, which HSE06's authors chose partly by its agreement with 13 solids' measured band gaps."]}, "notes": ["HSEsol began from r²SCAN's result, and ran on a coarser k-mesh. Its energy is corrected to the usual mesh by the change that r²SCAN shows between the two, which in a metal leaves it uncertain by 5 to 20 meV per atom."], "values": {"volume_Å3_per_atom": 23.51, "density_g_per_cm3": 13.63, "formation_energy_eV_per_atom": -1.193, "band_gap_eV": 0.0, "magnetic_order": "none"}, "structure": {"cell": {"a": 6.559}, "sites": [["Lu", "4a", 0, 0, 0], ["Pt", "4c", 0.25, 0.25, 0.25], ["Bi", "4b", 0.5, 0.5, 0.5]], "relaxed_in": "HSEsol", "starting_structure": "a calculated one from the Materials Project", "before_relaxation": {"space_group": "F-43m", "cell": {"a": 6.612}, "sites": [["Lu", "4a", 0, 0, 0], ["Pt", "4c", 0.25, 0.25, 0.25], ["Bi", "4b", 0.5, 0.5, 0.5]]}}, "notes_on_the_results": {"notes": ["Relaxed LuPtBi: space group F-43m, 3 atoms in the primitive cell, 23.51 Å³ per atom, 13.63 g/cm³", "Neighbours: Lu has 4 Pt at 2.84 Å and 6 Bi at 3.28 Å. Pt has 4 Bi at 2.84 Å and 4 Lu at 2.84 Å. Bi has 4 Pt at 2.84 Å and 6 Lu at 3.28 Å.", "Formation energy: −1.193 eV per atom, from hcp Lu (space group P6_3/mmc, ferromagnetic in the lowest state that our search found in HSEsol, unlike the real metal), fcc Pt (space group Fm-3m, ferromagnetic in the lowest state that our search found in HSEsol, unlike the real metal) and rhombohedral Bi (space group R-3m).", "Magnetism: no moments. No lower state with moments came from a search in r²SCAN, or from a start with high spins in HSEsol.", "r²SCAN had relaxed the crystal to 24.19 Å³ per atom.", "Band gap (HSEsol): none, or under 0.05 eV. The band edges aren't followed once the gap has closed, so how far the bands overlap or have crossed is unknown."]}, "run_times": {"this_calculation": ["r²SCAN single point, 6 runs (3 atoms): from 4 s (432 k-points, light settings) to 9 s (432 k-points, spin-polarised, light settings) on 4 vCPUs (AMD EPYC), summing to 37 s.", "r²SCAN relaxation, 2 runs (3 atoms): 6 s (8×8×8 k-mesh, 4 steps) and 13 s (14×14×14 k-mesh, 3 steps) on 4 vCPUs (AMD EPYC).", "HSEsol single point, 3 runs (3 atoms, 7×7×7 k-mesh): from 26 s to 2.6 min (spin-polarised) on 16 vCPUs, summing to 5.0 min.", "HSEsol relaxation (3 atoms, 7×7×7 k-mesh, 5 steps): 84 s on 16 vCPUs (AMD EPYC).", "Together these used 1.8 vCPU-hours."]}}